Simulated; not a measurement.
{"material": "amorphous As₂₆Se₇₄", "family": "selector and phase-change alloys", "design": {"base": "Se", "second": "As", "second_percent": 26, "third": null, "third_percent": 0, "fourth": null, "fourth_percent": 0}, "nominal_atomic_percent": {"As": 26.0, "Se": 74.0}, "method": "One cell of this glass, which learned potentials quenched from the melt and DFT then relaxed. One cell's values scatter about the glass's. The melts were cooled under a load, which was chosen to bring six trial glasses near their measured densities. So fast a quench leaves more disorder than a real glass has, and the composition may really crystallise or unmix. VASP then calculated the cells in r²SCAN+rVV10 at one k-point, without spin. A cell counts as relaxed if no force is over 0.15 eV/Å. A learned potential proposes how the ions follow a strain or a field, and directions in which it slides are pinned. That can leave one cell's modulus a fifth too high. The moduli are Voigt's averages, an upper bound. Neighbours are counted within 0.4 Å of the sum of their covalent radii but not across four-membered rings, and their means are over the atoms. The mean bond length averages each kind of bond's median. The formation energy is from the elements' crystals and molecules, whose runs had their own cutoff and k-meshes, with no correction. The electrons' responses are plain r²SCAN's. The spectrum is of independent electrons on a finer mesh, with the empty bands raised by HSE06's shift. Tauc's line is fitted where α is 100,000 to 400,000 per cm. The index is at 1550 nm, from that spectrum alone. The index leaves out the defects' absorption, below the Tauc gap or under 0.25 eV in r²SCAN. A nearly gapless cell's index can be a fifth from the others'.", "check_against_measurements": {"summary": "Against measurements on chalcogenide films and glasses, this method's mean error, and its root-mean-square error in a change, were: density 3% low and 4% (32 cases, and 1 with no value); Young's modulus 14% low and 20% (32 cases); index 7% high and 11% (18 cases); dielectric constant κ 4% high and 24% (8 cases, and 2 with no value); Tauc gap 22% low and 29% (27 cases). Over amorphous materials of all sorts, they were 1% high and 2% for 50 bond lengths, and 1% high and 13% for 53 coordination numbers. Between like materials the Tauc gap did no better than predicting no change. There were too few cases to judge dielectric constant κ. No formation energy or thermal conductivity was compared.", "properties": {"density": {"bar": "met", "least_change_taken_as_resolved": "10%"}, "Young's modulus": {"bar": "missed, with an error in a change of 20%, against a bar of 13% and 44% for predicting no change", "least_change_taken_as_resolved": "22%"}, "refractive index": {"bar": "missed, with an error in a change of 11%, against a bar of 3.5% and 22% for predicting no change", "least_change_taken_as_resolved": "13%"}, "mean bond length": {"bar": "missed, with an error in a change of 2.7% among films, against a bar of 2% and 22% for predicting no change", "least_change_taken_as_resolved": "4%"}, "mean coordination number": {"bar": "missed, with an error in a change of 13% (15% among films), against a bar of 10% and 69% for predicting no change", "least_change_taken_as_resolved": "17%"}}, "failed": {"Tauc gap, between like materials": "an error in a change of 29%, against a bar of 9% and 24% for predicting no change"}}, "atoms_in_the_cell": {"As": 26, "Se": 74}, "density_g_per_cm3": 4.386, "youngs_modulus_gpa": 14.701, "mean_coordination": 2.26, "mean_bond_length_angstrom": 2.406, "formation_energy_ev_per_atom": 0.013, "static_dielectric_constant": 9.634, "refractive_index": 2.794, "tauc_gap_ev": 1.518, "bulk_modulus_gpa": 13.087, "shear_modulus_gpa": 5.599, "electronic_dielectric_constant": 7.609, "hse06_gap_between_levels_at_gamma_ev": 1.443, "failures": [], "structure_from_the_learned_potential": {"cubic_cell_side_angstrom": 14.297, "positions_angstrom": {"As": [[3.486, 4.058, 6.294], [7.722, 9.985, 10.635], [12.848, 4.644, 11.304], [9.11, 10.01, 7.452], [12.674, 2.982, 7.109], [11.588, 7.79, 4.629], [5.624, 3.721, 11.005], [14.086, 5.323, 3.712], [8.108, 0.601, 7.808], [11.869, 13.884, 2.942], [10.251, 13.586, 7.81], [9.032, 5.747, 10.004], [1.517, 10.053, 12.611], [12.307, 9.279, 1.296], [8.804, 8.085, 2.051], [9.599, 11.92, 1.121], [3.113, 3.565, 13.169], [10.116, 11.76, 12.288], [3.413, 6.67, 3.874], [5.127, 0.089, 12.622], [2.282, 6.839, 8.319], [3.666, 11.504, 6.314], [13.32, 11.075, 6.257], [4.614, 0.523, 5.827], [6.127, 6.865, 10.784], [1.358, 13.239, 11.036]], "Se": [[4.939, 2.415, 7.313], [6.789, 0.665, 14.273], [0.611, 10.565, 4.479], [0.034, 11.931, 1.223], [0.267, 3.886, 8.361], [10.884, 10.701, 2.733], [2.521, 8.459, 6.567], [9.342, 4.521, 2.137], [3.292, 5.969, 1.508], [7.98, 0.547, 5.378], [2.398, 8.255, 11.249], [1.041, 12.578, 3.307], [12.032, 5.484, 5.066], [8.127, 6.49, 12.103], [3.556, 8.043, 0.534], [14.012, 1.508, 10.288], [3.424, 12.035, 10.756], [3.08, 1.137, 13.34], [3.527, 11.357, 13.011], [9.541, 13.993, 2.29], [7.176, 11.01, 8.512], [10.729, 7.468, 0.763], [13.373, 2.598, 1.372], [12.447, 8.859, 6.685], [11.157, 2.725, 9.027], [8.163, 9.089, 5.449], [0.561, 5.848, 6.98], [11.19, 13.779, 11.462], [12.548, 10.348, 13.509], [4.368, 10.094, 3.12], [6.079, 1.344, 10.822], [7.505, 9.3, 0.39], [0.101, 7.876, 10.923], [3.243, 3.962, 10.798], [7.366, 11.244, 1.694], [5.472, 4.125, 13.358], [1.829, 0.775, 9.569], [2.275, 1.576, 2.156], [0.136, 7.579, 3.446], [5.379, 8.051, 3.734], [7.675, 12.043, 11.859], [4.347, 5.595, 7.916], [4.443, 9.555, 7.512], [5.567, 9.126, 11.338], [1.347, 8.94, 0.433], [13.78, 6.396, 12.683], [5.363, 11.647, 4.596], [10.98, 4.541, 12.875], [4.63, 13.252, 7.682], [2.185, 0.355, 5.78], [14.266, 2.855, 12.226], [4.785, 4.732, 4.338], [7.896, 2.793, 2.61], [11.058, 7.026, 9.598], [9.353, 7.079, 5.477], [8.982, 2.833, 8.146], [9.642, 11.958, 6.142], [11.947, 2.027, 3.198], [9.542, 2.777, 12.255], [13.123, 4.904, 1.503], [11.316, 8.585, 11.368], [7.333, 2.797, 4.902], [11.257, 0.519, 5.999], [4.592, 1.852, 2.587], [13.968, 11.96, 9.857], [7.618, 6.066, 1.531], [1.58, 2.108, 4.351], [12.915, 13.767, 0.764], [10.837, 10.65, 10.248], [10.437, 0.849, 13.242], [7.438, 7.047, 8.746], [0.705, 10.845, 8.049], [5.634, 14.167, 1.844], [13.418, 0.7, 6.937]]}}, "structure_relaxed_by_dft": {"cubic_cell_side_angstrom": 14.342, "positions_angstrom": {"As": [[3.419, 3.844, 6.412], [7.964, 10.082, 10.794], [12.94, 4.622, 11.426], [8.74, 10.196, 7.533], [12.817, 3.042, 6.92], [11.084, 8.01, 5.052], [5.606, 3.946, 11.122], [13.579, 5.797, 3.511], [8.242, 0.796, 7.609], [12.15, 14.015, 2.704], [10.277, 13.605, 7.7], [8.783, 5.736, 10.031], [1.482, 10.095, 12.72], [12.415, 9.176, 1.406], [8.926, 7.984, 2.367], [9.78, 11.777, 1.109], [3.151, 3.48, 13.321], [10.81, 11.746, 11.812], [3.235, 6.585, 3.915], [5.328, 0.128, 12.461], [2.301, 6.714, 8.305], [3.654, 11.456, 6.526], [13.348, 11.167, 6.472], [4.632, 0.39, 5.751], [6.117, 7.159, 11.261], [1.446, 13.425, 10.998]], "Se": [[5.109, 2.306, 7.214], [6.914, 0.649, 14.224], [0.635, 10.733, 4.667], [0.257, 12.076, 1.229], [0.274, 3.955, 8.256], [11.126, 10.655, 2.817], [2.707, 8.427, 6.695], [9.38, 4.394, 2.033], [3.061, 5.924, 1.517], [7.887, 0.435, 5.234], [2.371, 8.3, 11.365], [1.2, 12.611, 3.363], [11.695, 5.702, 5.101], [8.239, 6.469, 12.253], [3.598, 7.948, 0.561], [14.076, 1.663, 10.159], [3.414, 12.085, 10.729], [3.24, 1.034, 13.256], [3.392, 11.557, 13.036], [9.808, 13.99, 2.076], [7.08, 11.335, 8.91], [10.804, 7.495, 0.868], [13.69, 2.948, 1.686], [12.484, 8.916, 6.919], [11.143, 3.012, 8.702], [7.64, 9.091, 5.707], [0.839, 5.742, 6.684], [11.77, 13.933, 11.365], [12.137, 10.656, 13.338], [4.363, 10.03, 3.22], [6.194, 1.595, 10.777], [7.558, 9.208, 0.809], [0.095, 7.881, 10.967], [3.202, 4.074, 10.974], [7.568, 11.257, 1.947], [5.468, 4.144, 13.509], [1.809, 0.866, 9.411], [2.275, 1.082, 2.036], [13.712, 8.15, 3.36], [5.235, 7.889, 3.735], [8.451, 11.978, 12.282], [4.346, 5.362, 8.007], [4.462, 9.597, 7.853], [5.89, 9.492, 11.864], [1.506, 9.078, 0.57], [13.757, 6.467, 12.774], [5.347, 11.527, 4.764], [11.013, 4.378, 12.91], [4.537, 13.337, 7.754], [2.198, 0.337, 5.736], [14.298, 2.771, 12.271], [4.524, 4.621, 4.356], [7.875, 2.672, 2.361], [10.988, 6.723, 9.537], [8.993, 7.196, 6.083], [9.171, 3.034, 7.435], [9.373, 12.029, 6.101], [12.014, 2.072, 3.138], [9.692, 2.596, 12.109], [12.654, 5.038, 1.397], [11.336, 8.446, 11.039], [7.149, 2.628, 4.622], [11.484, 0.265, 5.897], [4.573, 1.534, 2.593], [14.05, 12.058, 10.0], [7.687, 6.058, 1.666], [1.503, 1.892, 4.102], [13.44, 14.07, 0.664], [11.06, 10.515, 9.758], [10.672, 0.72, 13.138], [7.211, 7.326, 9.084], [0.631, 10.753, 8.256], [5.774, 14.058, 1.713], [13.491, 0.719, 7.004]]}}, "run_times": ["melt and quench on a learned NEP in LAMMPS, and an anneal on PET-MAD-S 1.6, 6 runs (100 atoms): 706 to 1,619 s each on 4 vCPUs (AMD EPYC, Intel Xeon).", "r²SCAN+rVV10 relaxation in VASP, 6 runs (100 atoms): 353 to 1,552 s each on 16 vCPUs (AMD EPYC, Intel Xeon).", "r²SCAN response to a field in VASP, with no result: 131 s on 16 vCPUs (AMD EPYC).", "r²SCAN+rVV10 elastic constants in VASP, 6 runs (100 atoms): 645 to 2,180 s each on 16 vCPUs (AMD EPYC, Intel Xeon).", "HSE06 levels in VASP, 4 runs (100 atoms): 149 to 253 s each on 16 vCPUs (AMD EPYC).", "r²SCAN optical spectrum in VASP, 4 runs (100 atoms): 424 to 625 s each on 16 vCPUs (AMD EPYC, Intel Xeon).", "r²SCAN response to a field in VASP, 3 runs (100 atoms): 1,269 to 2,704 s each on 16 vCPUs (AMD EPYC, Intel Xeon).", "r²SCAN+rVV10 force constants in VASP, 3 runs (100 atoms): 632 to 756 s each on 16 vCPUs (AMD EPYC)."]}